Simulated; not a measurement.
{"formula": "AgBi2RuO8", "space_group": "Cmmm", "property": "band gap", "method": {"name": "HSE06, without phonons or spin–orbit coupling", "program": "dft", "known_error": "In our tests HSE06 left no gap in two magnets that are measured to have one of about 1 eV or more."}, "notes": ["The calculation keeps the crystal's symmetry, so it could miss a gap that needs orbitals or charges to order, or atoms to pair.", "Spin–orbit coupling, which is left out, can open a gap in a partly filled 4d or 5d shell.", "The remaining notes are on the crystal's structure and ground state.", "Without a U, r²SCAN can turn an insulating oxide or halide with moments into a metal.", "The magnetic orders were compared without spin–orbit coupling, which is strong on Ru, and can change which is lowest.", "r²SCAN can give a metal moments that are too large, or that the real one lacks, and can choose the wrong order."], "values": {"band_gap_eV": 0.0}, "structure": {"cell": {"a": 6.719, "b": 6.762, "c": 6.888}, "sites": [["Ag", "2a", 0, 0, 0], ["Bi", "4l", 0, 0.5, 0.2529], ["Ru", "2d", 0, 0, 0.5], ["O", "4g", 0.3041, 0, 0], ["O", "4h", 0.2912, 0, 0.5], ["O", "8n", 0, 0.1844, 0.2838]], "relaxed_in": "r²SCAN", "starting_structure": "a calculated one from the Alexandria database"}, "ground_state": {"method": "r²SCAN", "program": "dft", "energy_above_hull_meV_per_atom": 80, "band_gap_eV": 0.0, "band_gap_with_spin_orbit_eV": 0.0, "magnetic_order": "antiferromagnetic"}, "notes_on_the_results": {"notes": ["The remaining notes are on the crystal's structure and ground state.", "The crystal's relaxation began in space group P2/m with 12 atoms in the primitive cell, and ended within 0.03 Å of the higher symmetry of space group Cmmm."]}, "run_times": {"this_property": ["HSE06 single point with band energies (24 atoms, 54 k-points, bands at 4 k-points, spin-polarised): 1.8 min on 16 vCPUs (AMD EPYC).", "HSE06 single point with band energies (24 atoms, 54 k-points, bands at 4 k-points, spin-polarised): 95 s on 32 vCPUs (AMD EPYC).", "PBEsol+U single point, 6 runs (24 atoms, 12 k-points, spin-polarised): 9 to 13 s each on 4 vCPUs (AMD EPYC), summing to 62 s.", "PBEsol+U search for the lowest filling of the orbitals (24 atoms, 12 k-points, spin-polarised, light settings): 13 s on 4 vCPUs (AMD EPYC).", "Together these used 84 vCPU-minutes."]}}